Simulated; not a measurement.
{"formula": "AlSiSe3", "space_group": "P-31m", "property": "point defect", "of": {"defect": "P on Se's site"}, "method": {"name": "r²SCAN+rVV10 supercell at one k-point, searched from several starting structures in PBEsol, corrected for its size, and set against HSE06's band edges", "program": "VASP 6.6.1, with our DFT code for the band edges and the permittivity, and pydefect 0.10.1 for the correction", "known_error": "Twenty-four acceptors' levels were 0.26 eV from measured ones on average, and mostly too deep; formation energies were 0.5 eV off for Schottky and Frenkel pairs, nearly all in halides, and a like calculation of neutral oxygen vacancies was 0.8 eV off."}, "notes": ["Charges from +1 to −1 were calculated, in a supercell of 60 atoms whose images lie 10.9 Å apart. There, at one mean-value k-point, away from Γ, VASP relaxed nine defect structures with PBEsol, and then, with r²SCAN+rVV10, the best at each charge that the defect held. A relaxation stops, often at its first step in the second functional, once it is predicted to gain under 4 meV more in the first or 8 meV in the second, and that gain is counted. One that runs out of steps may have up to 50 meV left. The size correction (after Kumagai and Oba) uses a static permittivity of 5.2 to 13.8 by axis.", "The remaining notes are on the crystal's structure and ground state.", "The gap in r²SCAN+rVV10 is typically 20 to 30% too narrow, by our tests."], "caution": "Some of these results are doubtful; see the notes after them.", "values": {"host_band_gap_eV": 2.51, "stable_charges": [1, 0, -1], "transition_levels": [{"charges": "+1/0", "above_valence_band_eV": 0.39, "below_conduction_band_eV": 2.12}, {"charges": "0/-1", "above_valence_band_eV": 0.97, "below_conduction_band_eV": 1.54}], "formation_energy_with_fermi_level_at_valence_band_top_eV": {"+1": 1.15, "0": 1.54, "-1": 2.51}, "formation_energy_with_fermi_level_in_mid_gap_eV": 1.25, "growth_for_these_energies": {"favours_the_defect": "most", "chemical_potentials_from_elements_at_0_K_eV": {"P": -0.34, "Se": -0.76}, "in_equilibrium_with": ["elemental Si", "solid SiSe₂ (structure by analogy)", "solid SiP from the Materials Project"]}, "unpaired_electrons": {"+1": 0, "0": 1, "-1": 0}, "capture_of_a_carrier": {"charge_before": 0, "captures": "electron", "zero_phonon_line_eV": 1.54, "relaxation_energy_eV": 0.53, "mean_phonon_energy_meV": 32, "huang_rhys_factor": 16.6, "classical_barrier_to_nonradiative_capture_eV": 0.47, "emission_peak_if_radiative_eV": 1.01, "emission_width_at_300_K_eV": 0.42}}, "structure": {"cell": {"a": 6.278, "c": 6.681}, "sites": [["Al", "2c", "1/3", "2/3", 0], ["Si", "2e", 0, 0, 0.1672], ["Se", "6k", 0.3541, 0, 0.2447]], "relaxed_in": "r²SCAN+rVV10", "starting_structure": "a calculated one, made by putting other elements into a structure from the Materials Project or the Crystallography Open Database and relaxing it with the learned potential PET-OMat"}, "ground_state": {"method": "r²SCAN+rVV10", "program": "our DFT code", "energy_above_hull_meV_per_atom": 1, "magnetic_order": "none"}, "notes_on_the_results": {"notes": ["Aligned by the mean electrostatic potential, HSE06's valence-band top lies 0.29 eV below r²SCAN+rVV10's, and its conduction-band bottom 0.12 eV above r²SCAN+rVV10's, whose gap is 2.10 eV with the supercell's settings. Unless it is said below, a deep level stays put while those edges move, so its depth changes by that edge's shift.", "At a charge of −1, it has 1 Si at 2.18 Å and 2 Al at 2.42 Å, where Se had 1 Si at 2.28 Å and 2 Al at 2.61 Å. At a charge of 0, with one unpaired electron and 60% of the atoms' spin on one P, it has 1 Si at 2.19 Å and 2 Al at 2.45 Å, where Se had 1 Si at 2.28 Å and 2 Al at 2.61 Å, and lies 0.3 Å off the site. At a charge of +1, it has 2 Si at 2.14 to 2.42 Å and 2 Al at 2.53 Å, where Se had 1 Si at 2.28 Å and 2 Al at 2.61 Å, and lies 0.7 Å off the site.", "These energies put the crystal 1 meV per atom above its competing phases of other formulas, which is within the functional's error, so it is taken as level with them, which narrows the chemical potentials' range or fixes them.", "At a charge of 0 the defect can capture an electron from the conduction-band bottom, which frees 1.54 eV. The atoms then move, by 3.1 amu^½ Å in mass-weighted distance, and give 0.53 eV to phonons, so the emission peaks at 1.01 eV. Of that relaxation, 0.10 eV is the correction for the cell's size, mostly for the ions' polarisation beyond it. The motion and its forces are only those within the cell. By the forces that set off that motion, the phonons' mean energy is 32 meV, and so the Huang–Rhys factor is 17. That makes the band 0.31 eV wide at half its height in the cold, and 0.42 eV at 300 K. The two states' parabolas cross 0.47 eV up, which is the classical barrier to capture without light. Any error in HSE06's gap passes into these energies. Stiff modes rule the phonons' mean energy, so the Huang–Rhys factor is a lower bound. In our tests in GaN, this method's emission peaks were 0.15 to 0.9 eV too low.", "Only the nearest neighbours are listed, so longer bonds may be left out. HSE06 often makes so wide a gap too narrow, by a few tenths of an eV or, in the widest, by over 2 eV, so levels may lie further from one edge or both than is given, and one just inside the true gap may be missed. The edges' error also passes into the formation energies of charged states, and of those with a shallow or localised carrier."]}, "run_times": {"this_property": ["Our DFT code, r²SCAN single point, 2 runs (10 atoms): 6 s (4×4×4 k-mesh) and 8 s (192 k-points) on 4 vCPUs.", "Our DFT code, r²SCAN single point with band energies, 3 runs (10 atoms, 4×4×4 k-mesh): from 7 s (bands at 36 k-points) to 23 s (bands at 54 k-points) on 4 vCPUs, summing to 46 s.", "Our DFT code, HSE06 single point with band energies (10 atoms, 4×4×4 k-mesh, bands at 3 k-points): 48 s on 16 vCPUs (AMD EPYC).", "Our DFT code, r²SCAN single point with band energies (10 atoms, 96 k-points, bands at 4 k-points): 12 s on 4 vCPUs (Intel Xeon).", "Our DFT code, r²SCAN DFPT Γ-point phonons, permittivity and Born charges with their ground state (10 atoms, 81 k-points, 375-point k-mesh for the density and further k-points of its own for the field's response): 44 s on 16 vCPUs (AMD EPYC).", "pydefect, finite-size charge corrections, 10 runs: 2 to 3 s each on 4 vCPUs (Intel Xeon), summing to 21 s.", "Its runs, timed or not, include those on the perfect crystal, and any on an element, but not those behind its hull of competing phases."]}}